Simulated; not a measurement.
{"material": "Ru(0001) on OsB₂(110) (ruthenium diboride structure)", "family": "metal films on ceramics with which they would react", "design": {"metal": "Ru(0001)", "substrate": "OsB2(110)"}, "interface": "Ru(0001) on OsB₂(110) (ruthenium diboride structure)", "metal_structure": "hcp", "model": "A clean film on a clean face, at 0 K. It is strained to a common cell with at least six of its atoms to a layer, and never to a smaller one or a multiple of that, even where the two lattices match, so it usually meets the face at many different sites. The work of adhesion is the work to part them, or twice the metal's surface energy if that is less. The contact angle follows from it by the Young–Dupré equation.", "method": "r²SCAN+rVV10 with PAW at 450 eV, in the DFT code. The learned potential PET-MAD searched for the face's reconstruction and the film's placing, and DFT relaxed the lowest that it found, with the ceramic's lower half held and the film's outer layers rigid. There is no dipole correction. Each material's crystal and surface energy, and an insulator's band edges, were calculated once beforehand, and aren't among this design's timed runs.", "check_against_measurements": {"summary": "This method failed its check. On 45 pairs that would react, changes in the work of adhesion were 1.3 J/m² from those of liquid drops, mostly read at second hand, where 0.45 was allowed and predicting none gives 0.94. Under half of the large changes had the right sign. The drops' works were divided by 0.78, for temperature. A real drop lies on the products of its reaction, while this film lies on the unreacted crystal. The angle was not scored, and the height and any barrier are unchecked.", "properties": {}}, "caution": "Some of these results are doubtful; see the notes after them.", "work_of_adhesion_J_per_m2": 4.65, "work_to_part_J_per_m2": 4.65, "work_to_part_before_sides_relax_J_per_m2": 5.08, "work_to_part_by_PET_MAD_J_per_m2": 3.76, "given_back_as_sides_relax_J_per_m2": {"film": 0.11, "ceramic": 0.32}, "contact_angle_degrees": 64, "metal_surface_energy_J_per_m2": 3.24, "ceramic_surface_energy_mean_of_both_faces_J_per_m2": 2.48, "first_layer_above_highest_ceramic_atom_angstrom": 1.78, "first_layer_to_nearest_ceramic_atom": {"Ru–B": {"least_angstrom": 2.06, "mean_angstrom": 2.32, "film_atoms": 11, "film_atoms_near_the_least": 8, "near_means_within_angstrom": 0.35}, "Ru–Os": {"least_angstrom": 2.65, "mean_angstrom": 2.79, "film_atoms": 11, "film_atoms_near_the_least": 11, "near_means_within_angstrom": 0.35}}, "in_the_top_angstrom_of_a_cell_of_the_bare_face": "4 B and 2 Os", "area_angstrom2": 67.0, "film_principal_strains": [0.0106, -0.0423], "angle_as_laid_between_film_shortest_in_plane_bond_and_face_shortest_repeat_degrees": 10.9, "k_mesh": [4, 3, 1], "crystals": ["OsB₂ is indexed in Pmmn, with a = 2.871 Å, b = 4.674 Å, c = 4.071 Å, as DFT relaxed it. It started from the Crystallography Open Database's entry 1510804, which PET-MAD relaxed first."], "structure_relaxed_by_PET_MAD": {"cell_angstrom": [[-5.485, 4.071, 0.0], [-5.485, -8.143, 0.0], [0.0, 0.0, 27.628]], "elements": ["B", "B", "B", "B", "B", "B", "Os", "Os", "Os", "Os", "Os", "Os", "B", "B", "B", "B", "B", "B", "B", "B", "B", "B", "B", "B", "Os", "Os", "Os", "Os", "Os", "Os", "B", "B", "B", "B", "B", "B", "B", "B", "B", "B", "B", "B", "Os", "Os", "Os", "Os", "Os", "Os", "B", "B", "B", "B", "B", "B", "B", "B", "B", "B", "B", "B", "Os", "Os", "Os", "Os", "Os", "Os", "B", "B", "B", "B", "B", "B", "Ru", "Ru", "Ru", "Ru", "Ru", "Ru", "Ru", "Ru", "Ru", "Ru", "Ru", "Ru", "Ru", "Ru", "Ru", "Ru", "Ru", "Ru", "Ru", "Ru", "Ru", "Ru", "Ru", "Ru", "Ru", "Ru", "Ru", "Ru", "Ru", "Ru", "Ru", "Ru", "Ru", "Ru", "Ru", "Ru", "Ru", "Ru", "Ru", "Ru", "Ru", "Ru", "Ru", "Ru"], "positions_angstrom": [[-7.196, -2.596, 5.5], [-7.196, -6.668, 5.5], [-7.196, 1.475, 5.5], [-4.453, -5.548, 5.5], [-4.453, 2.595, 5.5], [-4.453, -1.476, 5.5], [-8.029, -0.624, 5.966], [-8.029, -4.695, 5.966], [-2.544, -0.624, 5.966], [-5.286, -7.52, 5.967], [-5.286, 0.622, 5.967], [-5.286, -3.449, 5.967], [-6.059, -1.456, 6.246], [-6.059, -5.528, 6.246], [-6.059, 2.615, 6.246], [-8.802, -2.616, 6.247], [-3.316, 1.455, 6.247], [-3.316, -2.616, 6.247], [-5.69, -2.594, 7.864], [-5.69, -6.666, 7.864], [-5.69, 1.477, 7.864], [-8.433, -1.477, 7.864], [-8.433, -5.548, 7.864], [-2.948, -1.477, 7.864], [-6.463, -0.621, 8.377], [-6.463, -4.693, 8.377], [-0.978, -0.621, 8.377], [-9.205, -3.449, 8.376], [-3.72, 0.622, 8.376], [-3.72, -3.449, 8.376], [-4.494, -5.542, 8.829], [-4.494, 2.6, 8.829], [-4.494, -1.471, 8.829], [-7.237, -2.6, 8.829], [-7.237, -6.672, 8.829], [-1.752, -2.6, 8.829], [-9.665, -2.601, 10.317], [-4.165, 1.48, 10.344], [-4.15, -2.595, 10.332], [-6.903, -1.471, 10.321], [-6.915, -5.55, 10.332], [-1.422, -1.473, 10.341], [-4.957, -4.706, 10.785], [-4.949, 3.436, 10.841], [-4.936, -0.625, 10.812], [-7.711, -3.448, 10.771], [-2.21, 0.628, 10.831], [-7.669, 0.634, 10.828], [-8.462, -1.489, 11.241], [-8.457, -5.541, 11.32], [-2.977, -1.473, 11.33], [-5.719, -2.586, 11.251], [-5.724, -6.668, 11.303], [-5.719, 1.467, 11.339], [-8.115, -2.572, 12.793], [-2.592, 1.477, 12.844], [-2.62, -2.578, 12.84], [-5.354, -5.557, 12.818], [-5.367, 2.576, 12.853], [-5.368, -1.493, 12.809], [-3.392, -4.637, 13.109], [-8.847, -4.655, 13.279], [-3.432, -0.6, 13.293], [-6.154, -3.51, 13.108], [-6.095, -7.563, 13.263], [-6.154, 0.585, 13.322], [-6.967, -1.54, 13.745], [-6.887, -5.551, 13.846], [-1.472, -1.443, 13.9], [-9.681, -2.543, 13.813], [-4.173, 1.532, 13.817], [-4.235, -2.666, 13.795], [-8.995, -0.337, 15.751], [-6.489, -1.056, 15.746], [-9.478, 2.241, 15.738], [-11.008, -2.203, 15.638], [-8.466, -2.936, 15.636], [-11.47, 0.425, 15.767], [-12.971, -4.067, 15.642], [-10.457, -4.772, 15.616], [-13.482, -1.42, 15.759], [-12.479, -6.664, 15.778], [-10.002, -7.45, 15.678], [-10.464, -0.754, 17.832], [-7.971, -1.489, 17.809], [-10.96, 1.858, 17.828], [-12.45, -2.607, 17.837], [-9.961, -3.336, 17.755], [-7.473, -4.079, 17.83], [-14.439, -4.425, 17.877], [-11.96, -5.166, 17.796], [-9.485, -5.944, 17.828], [-8.478, 1.108, 17.837], [-11.449, -7.758, 17.904], [-8.978, -0.35, 20.0], [-6.485, -1.09, 20.0], [-9.477, 2.241, 20.0], [-10.973, -2.201, 20.0], [-8.48, -2.941, 20.0], [-11.472, 0.39, 20.0], [-12.967, -4.051, 20.0], [-10.474, -4.792, 20.0], [-13.466, -1.46, 20.0], [-12.469, -6.642, 20.0], [-9.976, -7.382, 20.0], [-10.474, -0.72, 22.128], [-7.981, -1.46, 22.128], [-10.973, 1.871, 22.128], [-12.469, -2.571, 22.128], [-9.976, -3.311, 22.128], [-7.482, -4.051, 22.128], [-14.463, -4.422, 22.128], [-11.97, -5.162, 22.128], [-9.477, -5.902, 22.128], [-8.48, 1.13, 22.128], [-11.472, -7.753, 22.128]]}, "structure_relaxed_by_DFT": {"cell_angstrom": [[-5.485, 4.071, 0.0], [-5.485, -8.143, 0.0], [0.0, 0.0, 27.628]], "elements": ["B", "B", "B", "B", "B", "B", "Os", "Os", "Os", "Os", "Os", "Os", "B", "B", "B", "B", "B", "B", "B", "B", "B", "B", "B", "B", "Os", "Os", "Os", "Os", "Os", "Os", "B", "B", "B", "B", "B", "B", "B", "B", "B", "B", "B", "B", "Os", "Os", "Os", "Os", "Os", "Os", "B", "B", "B", "B", "B", "B", "B", "B", "B", "B", "B", "B", "Os", "Os", "Os", "Os", "Os", "Os", "B", "B", "B", "B", "B", "B", "Ru", "Ru", "Ru", "Ru", "Ru", "Ru", "Ru", "Ru", "Ru", "Ru", "Ru", "Ru", "Ru", "Ru", "Ru", "Ru", "Ru", "Ru", "Ru", "Ru", "Ru", "Ru", "Ru", "Ru", "Ru", "Ru", "Ru", "Ru", "Ru", "Ru", "Ru", "Ru", "Ru", "Ru", "Ru", "Ru", "Ru", "Ru", "Ru", "Ru", "Ru", "Ru", "Ru", "Ru"], "positions_angstrom": [[-7.196, -2.596, 5.5], [-7.196, -6.668, 5.5], [-7.196, 1.475, 5.5], [-4.453, -5.548, 5.5], [-4.453, 2.595, 5.5], [-4.453, -1.476, 5.5], [-8.029, -0.624, 5.966], [-8.029, -4.695, 5.966], [-2.544, -0.624, 5.966], [-5.286, -7.52, 5.967], [-5.286, 0.622, 5.967], [-5.286, -3.449, 5.967], [-6.059, -1.456, 6.246], [-6.059, -5.528, 6.246], [-6.059, 2.615, 6.246], [-8.802, -2.616, 6.247], [-3.316, 1.455, 6.247], [-3.316, -2.616, 6.247], [-5.69, -2.594, 7.864], [-5.69, -6.666, 7.864], [-5.69, 1.477, 7.864], [-8.433, -1.477, 7.864], [-8.433, -5.548, 7.864], [-2.948, -1.477, 7.864], [-6.463, -0.621, 8.377], [-6.463, -4.693, 8.377], [-0.978, -0.621, 8.377], [-9.205, -3.449, 8.376], [-3.72, 0.622, 8.376], [-3.72, -3.449, 8.376], [-4.494, -5.542, 8.829], [-4.494, 2.6, 8.829], [-4.494, -1.471, 8.829], [-7.237, -2.6, 8.829], [-7.237, -6.672, 8.829], [-1.752, -2.6, 8.829], [-9.669, -2.592, 10.304], [-4.169, 1.489, 10.336], [-4.154, -2.586, 10.318], [-6.905, -1.484, 10.307], [-6.921, -5.559, 10.32], [-1.425, -1.481, 10.329], [-4.961, -4.7, 10.772], [-4.955, 3.451, 10.821], [-4.936, -0.617, 10.805], [-7.712, -3.447, 10.766], [-2.204, 0.618, 10.831], [-7.667, 0.625, 10.813], [-8.458, -1.489, 11.239], [-8.455, -5.546, 11.303], [-2.972, -1.481, 11.318], [-5.707, -2.585, 11.246], [-5.716, -6.66, 11.293], [-5.715, 1.477, 11.32], [-8.123, -2.569, 12.809], [-2.606, 1.481, 12.844], [-2.638, -2.566, 12.846], [-5.365, -5.551, 12.811], [-5.378, 2.582, 12.855], [-5.372, -1.49, 12.827], [-3.401, -4.62, 13.068], [-8.834, -4.65, 13.255], [-3.429, -0.6, 13.259], [-6.158, -3.506, 13.084], [-6.097, -7.556, 13.242], [-6.169, 0.592, 13.278], [-6.989, -1.515, 13.712], [-6.881, -5.543, 13.837], [-1.472, -1.445, 13.884], [-9.681, -2.526, 13.799], [-4.18, 1.55, 13.795], [-4.256, -2.672, 13.794], [-8.983, -0.35, 15.715], [-6.478, -1.065, 15.698], [-9.468, 2.232, 15.709], [-11.003, -2.224, 15.606], [-8.453, -2.948, 15.6], [-11.443, 0.407, 15.722], [-12.971, -4.071, 15.601], [-10.457, -4.785, 15.548], [-13.475, -1.431, 15.709], [-12.466, -6.668, 15.738], [-10.007, -7.469, 15.625], [-10.458, -0.768, 17.8], [-7.964, -1.503, 17.777], [-10.955, 1.844, 17.801], [-12.449, -2.617, 17.788], [-9.954, -3.348, 17.714], [-7.463, -4.092, 17.783], [-14.439, -4.437, 17.823], [-11.954, -5.168, 17.756], [-9.484, -5.952, 17.788], [-8.469, 1.091, 17.8], [-11.447, -7.77, 17.852], [-8.975, -0.368, 19.925], [-6.481, -1.108, 19.925], [-9.473, 2.223, 19.925], [-10.969, -2.219, 19.925], [-8.476, -2.959, 19.925], [-11.468, 0.372, 19.925], [-12.964, -4.069, 19.925], [-10.47, -4.81, 19.925], [-13.462, -1.479, 19.925], [-12.465, -6.66, 19.925], [-9.972, -7.4, 19.925], [-10.47, -0.738, 22.053], [-7.977, -1.479, 22.053], [-10.969, 1.852, 22.053], [-12.465, -2.589, 22.053], [-9.972, -3.329, 22.053], [-7.479, -4.069, 22.053], [-14.46, -4.44, 22.053], [-11.966, -5.18, 22.053], [-9.473, -5.92, 22.053], [-8.476, 1.112, 22.053], [-11.468, -7.771, 22.053]]}, "notes_on_the_results": {"warnings": ["The ceramic's top, from which the height is taken, is at its highest B, and 0.23 Å above the bare face's. Of the atoms in its outer 1 Å, 5 of 12 B have risen by 0.14 to 0.23 Å, 1 of 12 B has sunk by 0.10 Å and 2 of 6 Os have sunk by 0.10 to 0.12 Å. The rest have kept their heights within 0.1 Å.", "By PET-MAD's energies of known phases, these two would react, by 0.12 eV an atom. This is their contact before any new phase has grown."]}, "run_times": ["search of a film's placings with PET-MAD (116 atoms): 64 s on 16 vCPUs (Intel Xeon).", "r²SCAN+rVV10 relaxation of a slab, 5 runs (44 to 116 atoms): 52 to 234 s each on 16 vCPUs (Intel Xeon)."]}